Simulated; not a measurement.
{"material": "Sc₃In on AlGaN₂(0001)", "family": "contacts to nitride semiconductors", "design": {"semiconductor": "AlGaN2", "face": "(0001)", "contact": "Sc3In"}, "name": "Sc₃In on AlGaN₂(0001)", "semiconductor": "AlGaN2", "semiconductor_face": "(0001)", "contact": "Sc3In", "contact_structure": "relaxed from COD 2310365", "contact_space_group": "P6_3/mmc", "spin": "none, so any magnetic order is left out", "terminating_element": null, "segregated_element": null, "method": "Periodic cells of alternating semiconductor and contact, each with two interfaces and its own orientation of the contact, which takes the strain. The learned potential PET-MAD chose each cell's endings and arrangement. Our DFT code then relaxed all but the semiconductor's middle in r²SCAN (PAW, 480 eV). A barrier joins r²SCAN's Fermi level to the bulk's HSE06 band edges through the electrostatic potential in that middle, with spin–orbit coupling in the valence edge. It is the named face's, and the interface energy is the mean of that face's and the opposite one's. The interface energy is against the bulk semiconductor and the strained contact, whose strain energy is the learned potential's, at the chemical potentials given, which are in the middle of any range that is left free, and against the pure element for any added atoms. That with no reservoir has each cell at the potentials that favour it least, of those that the two crystals allow with the difference between the two mixed elements held as given. A relaxation has settled once its forces are under 0.12 eV/Å and the next step promises under 0.03 eV, or once they are under 0.35 eV/Å and two steps have gained under 0.03 eV.", "check_against_measurements": {"summary": "This method failed its comparison with measurements on such contacts. Against published electron barriers of 13 contacts on GaN and AlN, it was 1.16 eV off (root mean square), though studies of n-type and p-type layers differ by more than that among themselves. Within one study, the difference between two contacts was 1.00 eV off, which is worse than the 0.42 eV of predicting none. AlGaN₂, BN, most compounds and interface energies are unchecked. That comparison came before the search was made to favour stoichiometric faces, and a rerun of most of its cases was still worse than predicting none. The calculated gaps of GaN and AlN are 3.15 and 5.61 eV, against a measured 3.43 (Liu et al., MRS Proceedings) and 6.02 (Physical Review B 82, 075208, 2010). So these values are this method's, and aren't known to be a real contact's.", "properties": {}}, "notes": ["across this face the ordered alloy is a stack of pure planes, and each face is tried with only three of its four endings, so which parent compound's layer the contact meets, and a surplus of up to a plane, needn't be a preference", "on this polar face the barrier is rough, as the potential's slope in the semiconductor's middle is followed in a straight line to the face", "every interface is clean and at 0 K; the search lets the outer 3 to 4 Å of each crystal mix, which for a reactive metal can take up most or all of the contact, as that may be only 11 Å thick", "the search is short and can miss the lowest arrangement, and the barriers have no image lowering or band bending", "the k-mesh is shifted to leave out the zone's centre, so states at a band's very edge aren't sampled; a negative barrier means that the Fermi level lies in the band, and its size is rough", "VASP supplied the band edges' small steps from the k-mesh to the true extrema, and the spin–orbit shift", "the two mixed elements' chemical potentials differ as the energies of formation of AlN and GaN do, or as nearly as the contact allows", "in choosing the cells, any more or less N than a stoichiometric face has was priced at whichever end of the semiconductor's range of chemical potentials favours it least", "AlGaN₂ is an ordered crystal, which stands for the alloy with equal parts", "the search could add or remove outer atoms, so the element that meets the contact needn't be the one that usually ends this face"], "caution": "Some of these results are doubtful; see the notes after them.", "electron_barrier_eV": 1.81, "hole_barrier_eV": 2.37, "hse06_band_gap_eV": 4.18, "interface_energy_J_per_m2": -1.54, "interface_energy_with_no_reservoir_J_per_m2": -0.53, "values_are": "means over the cells", "cells_without_a_result": 0, "barrier_standard_error_eV": 0.66, "barrier_standard_error_is": "from these cells' scatter", "chemical_potentials_against_the_elements_eV": {"Al": -2.6, "Ga": -0.65, "N": -0.65, "Sc": -0.24, "In": -0.73}, "cells": [{"contact_face": "(10-10)", "contact_strains_percent": [5.2, -2.2], "area_angstrom2": 34.3, "formula": "Al16Ga16In5N37Sc19", "electron_barrier_eV": 1.15, "hole_barrier_eV": 3.03, "interface_energy_J_per_m2": -1.68, "rough_electron_barrier_at_the_opposite_face_eV": 0.24, "k_mesh": [6, 4, 1], "largest_force_eV_per_angstrom": 0.079, "relaxation_settled": true, "thickest_mixed_layer_angstrom": 3.0, "contact_atoms": 24, "contact_atoms_over_3.6_angstrom_from_the_semiconductors": 10, "structure_from_the_learned_potential": {"lattice_angstrom": [[0.0, 5.448, 0.0], [-6.291, 0.0, 0.0], [-2.798, 1.378, 37.488]], "species": ["In", "Sc", "N", "In", "Sc", "Sc", "Sc", "N", "N", "N", "N", "Ga", "Ga", "Ga", "Ga", "N", "N", "N", "N", "Al", "Al", "Al", "Al", "N", "N", "N", "N", "Ga", "Ga", "Ga", "Ga", "N", "N", "N", "N", "Al", "Al", "Al", "Al", "N", "N", "N", "N", "Ga", "Ga", "Ga", "Ga", "N", "N", "N", "N", "Al", "Al", "Al", "Al", "N", "N", "N", "N", "Ga", "Ga", "Ga", "Ga", "Al", "Al", "N", "N", "N", "Al", "N", "Al", "N", "Sc", "N", "Sc", "Sc", "N", "Sc", "N", "Sc", "In", "Sc", "Sc", "Sc", "Sc", "In", "Sc", "Sc", "In", "Sc", "Sc", "Sc", "Sc"], "cartesian_positions_angstrom": [[-1.788, 4.1, -14.778], [-4.938, 3.647, -14.768], [-0.017, 2.174, -13.596], [-4.409, 0.769, -13.32], [-1.348, 0.989, -12.505], [-6.239, 3.658, -12.111], [-3.2, 3.737, -12.013], [-1.57, 2.701, -10.748], [-0.063, 5.437, -10.608], [-4.717, 2.82, -10.597], [-3.098, 5.384, -10.561], [-3.164, 1.761, -9.906], [-6.258, 1.788, -9.874], [-4.738, 4.625, -9.796], [-1.559, 4.543, -9.763], [-3.142, 1.815, -7.962], [-0.001, 1.815, -7.946], [-4.725, 4.559, -7.891], [-1.568, 4.523, -7.871], [-4.715, 2.726, -7.325], [-1.575, 2.708, -7.304], [-3.146, 0.008, -7.297], [-0.001, 0.007, -7.283], [-3.146, 5.453, -5.439], [-4.718, 2.723, -5.456], [-0.002, 0.005, -5.43], [-1.575, 2.718, -5.442], [-4.718, 4.539, -4.749], [-6.289, 1.821, -4.744], [-1.575, 4.539, -4.747], [-3.148, 1.818, -4.745], [-4.718, 4.54, -2.798], [-6.291, 1.816, -2.798], [-1.573, 4.54, -2.798], [-3.145, 1.816, -2.798], [-3.145, 5.448, -2.226], [-4.718, 2.724, -2.226], [0.0, 0.0, -2.226], [-1.573, 2.724, -2.226], [-3.145, 5.448, -0.334], [-4.718, 2.724, -0.334], [0.0, 0.0, -0.334], [-1.573, 2.724, -0.334], [-4.718, 4.54, 0.334], [-6.291, 1.816, 0.334], [-1.573, 4.54, 0.334], [-3.145, 1.816, 0.334], [-4.718, 4.54, 2.3], [-6.291, 1.816, 2.3], [-1.573, 4.54, 2.3], [-3.145, 1.816, 2.3], [-3.145, 5.448, 2.872], [-4.718, 2.724, 2.872], [0.0, 0.0, 2.872], [-1.573, 2.724, 2.872], [-3.126, 5.447, 4.77], [-4.712, 2.725, 4.944], [-0.021, -0.013, 4.751], [-1.582, 2.737, 4.78], [-4.721, 4.634, 5.388], [-6.356, 1.77, 5.371], [-1.571, 4.541, 5.452], [-3.083, 1.776, 5.415], [-3.159, 5.329, 8.111], [-4.748, 2.738, 7.29], [-1.557, 4.563, 7.4], [-4.745, 4.569, 7.379], [-3.154, 1.813, 7.519], [-1.508, 2.765, 7.95], [-6.307, 1.786, 7.372], [-6.289, 5.461, 8.089], [-1.568, 2.826, 9.783], [-3.339, 1.925, 9.962], [0.016, 5.52, 9.964], [-0.226, 1.866, 10.954], [-1.634, 4.582, 10.782], [-4.702, 2.784, 11.188], [-4.684, 4.818, 11.114], [-4.61, 5.672, 13.004], [-4.436, 2.339, 13.228], [-1.398, 2.667, 13.586], [-3.03, 5.241, 14.291], [-6.168, 5.311, 14.287], [-6.081, 2.611, 16.227], [-2.942, 2.585, 16.227], [-1.393, 5.321, 17.136], [-4.525, 5.324, 17.177], [-1.404, 2.614, 18.978], [-4.52, 2.599, 18.958], [-6.122, 5.349, 19.89], [-3.015, 5.305, 19.985], [-2.902, 2.535, 21.968], [-5.963, 2.638, 21.604]]}, "structure_relaxed_in_r2scan": {"lattice_angstrom": [[0.0, 5.448, 0.0], [-6.291, 0.0, 0.0], [-2.767, 1.104, 37.613]], "species": ["In", "Sc", "N", "In", "Sc", "Sc", "Sc", "N", "N", "N", "N", "Ga", "Ga", "Ga", "Ga", "N", "N", "N", "N", "Al", "Al", "Al", "Al", "N", "N", "N", "N", "Ga", "Ga", "Ga", "Ga", "N", "N", "N", "N", "Al", "Al", "Al", "Al", "N", "N", "N", "N", "Ga", "Ga", "Ga", "Ga", "N", "N", "N", "N", "Al", "Al", "Al", "Al", "N", "N", "N", "N", "Ga", "Ga", "Ga", "Ga", "Al", "Al", "N", "N", "N", "Al", "N", "Al", "N", "Sc", "N", "Sc", "Sc", "N", "Sc", "N", "Sc", "In", "Sc", "Sc", "Sc", "Sc", "In", "Sc", "Sc", "In", "Sc", "Sc", "Sc", "Sc"], "cartesian_positions_angstrom": [[-1.825, 4.236, -14.855], [-5.009, 3.762, -14.744], [-0.095, 2.249, -13.642], [-4.372, 0.956, -13.38], [-1.355, 0.979, -12.519], [-6.288, 3.718, -12.177], [-3.21, 3.782, -12.081], [-1.563, 2.69, -10.67], [-0.055, 5.432, -10.578], [-4.717, 2.804, -10.535], [-3.111, 5.375, -10.519], [-3.164, 1.766, -9.926], [-6.26, 1.79, -9.886], [-4.744, 4.607, -9.801], [-1.563, 4.517, -9.791], [-3.14, 1.808, -7.936], [-0.001, 1.806, -7.917], [-4.725, 4.553, -7.866], [-1.566, 4.516, -7.859], [-4.714, 2.718, -7.338], [-1.574, 2.702, -7.315], [-3.143, 0.002, -7.313], [-0.003, 0.001, -7.293], [-3.144, 5.448, -5.426], [-4.716, 2.72, -5.44], [-0.001, 0.001, -5.413], [-1.573, 2.715, -5.426], [-4.716, 4.535, -4.759], [-6.288, 1.817, -4.753], [-1.574, 4.535, -4.756], [-3.147, 1.814, -4.754], [-4.718, 4.54, -2.798], [-6.291, 1.816, -2.798], [-1.573, 4.54, -2.798], [-3.145, 1.816, -2.798], [-3.145, 5.448, -2.226], [-4.718, 2.724, -2.226], [0.0, 0.0, -2.226], [-1.573, 2.724, -2.226], [-3.145, 5.448, -0.334], [-4.718, 2.724, -0.334], [0.0, 0.0, -0.334], [-1.573, 2.724, -0.334], [-4.718, 4.54, 0.334], [-6.291, 1.816, 0.334], [-1.573, 4.54, 0.334], [-3.145, 1.816, 0.334], [-4.718, 4.54, 2.3], [-6.291, 1.816, 2.3], [-1.573, 4.54, 2.3], [-3.145, 1.816, 2.3], [-3.145, 5.448, 2.872], [-4.718, 2.724, 2.872], [0.0, 0.0, 2.872], [-1.573, 2.724, 2.872], [-3.145, 5.462, 4.763], [-4.715, 2.73, 4.774], [0.006, 0.01, 4.746], [-1.578, 2.738, 4.772], [-4.721, 4.556, 5.428], [-6.294, 1.815, 5.423], [-1.562, 4.569, 5.422], [-3.144, 1.82, 5.446], [-3.136, 5.407, 8.006], [-4.752, 2.752, 7.959], [-1.541, 4.59, 7.368], [-4.721, 4.565, 7.379], [-3.133, 1.821, 7.447], [-1.544, 2.791, 7.911], [-6.306, 1.818, 7.376], [-6.262, 5.471, 8.059], [-1.583, 2.979, 9.765], [-3.235, 1.937, 10.176], [0.078, 5.536, 9.98], [0.09, 2.078, 10.496], [-1.551, 4.682, 10.831], [-4.505, 2.756, 11.499], [-4.65, 4.773, 11.243], [-4.67, 5.468, 13.164], [-4.553, 2.167, 13.398], [-1.401, 2.42, 13.515], [-3.052, 5.094, 14.329], [-6.215, 5.081, 14.379], [-6.123, 2.414, 16.274], [-2.928, 2.42, 16.234], [-1.415, 5.145, 17.2], [-4.532, 5.171, 17.252], [-1.439, 2.46, 19.005], [-4.536, 2.437, 18.995], [-6.152, 5.224, 19.991], [-3.055, 5.153, 20.042], [-2.849, 2.315, 22.095], [-5.941, 2.518, 21.653]]}}, {"contact_face": "(0001)", "contact_strains_percent": [-2.2, -2.2], "area_angstrom2": 34.3, "formula": "Al16Ga14In5N35Sc20", "electron_barrier_eV": 2.47, "hole_barrier_eV": 1.72, "interface_energy_J_per_m2": -1.4, "rough_electron_barrier_at_the_opposite_face_eV": 1.31, "depth_of_the_deepest_atom_whose_bonding_differs_from_the_bulks_angstrom": 5.0, "k_mesh": [6, 6, 1], "largest_force_eV_per_angstrom": 0.077, "relaxation_settled": true, "thickest_mixed_layer_angstrom": 3.4, "contact_atoms": 25, "contact_atoms_over_3.6_angstrom_from_the_semiconductors": 13, "structure_from_the_learned_potential": {"lattice_angstrom": [[6.291, 0.0, 0.0], [-3.145, 5.448, 0.0], [2.044, -1.92, 38.248]], "species": ["In", "Sc", "Sc", "N", "Sc", "Sc", "Sc", "N", "N", "N", "Ga", "Ga", "Sc", "N", "N", "N", "N", "Al", "Al", "Al", "Al", "N", "N", "N", "N", "Ga", "Ga", "Ga", "Ga", "N", "N", "N", "N", "Al", "Al", "Al", "Al", "N", "N", "N", "N", "Ga", "Ga", "Ga", "Ga", "N", "N", "N", "N", "Al", "Al", "Al", "Al", "N", "N", "N", "N", "Ga", "Ga", "Ga", "Ga", "Al", "Al", "N", "Al", "N", "N", "N", "Al", "N", "Sc", "Sc", "N", "N", "Sc", "Sc", "In", "Sc", "Sc", "Sc", "Sc", "In", "In", "Sc", "Sc", "Sc", "In", "Sc", "Sc", "Sc"], "cartesian_positions_angstrom": [[-1.43, 5.016, -14.612], [0.29, 2.35, -14.452], [3.261, 2.351, -14.38], [1.687, 2.771, -12.938], [2.082, 4.844, -12.433], [2.096, 0.766, -11.986], [0.151, 2.832, -11.205], [0.312, 0.224, -10.952], [0.313, 4.957, -10.961], [4.588, 2.661, -10.364], [-1.571, 4.532, -9.856], [2.726, 2.431, -9.81], [4.98, 0.656, -9.552], [-1.55, 4.558, -7.921], [3.146, 1.813, -7.952], [1.614, 4.591, -7.926], [-0.05, 1.738, -7.918], [1.499, 2.728, -7.368], [-1.551, 2.718, -7.336], [3.156, -0.001, -7.306], [-3.106, 5.434, -7.224], [0.015, -0.011, -5.375], [-1.579, 2.731, -5.448], [3.145, 0.005, -5.433], [1.56, 2.726, -5.462], [1.57, 4.532, -4.758], [3.135, 1.828, -4.767], [-1.559, 4.532, -4.737], [-0.004, 1.823, -4.759], [1.573, 4.54, -2.798], [3.145, 1.816, -2.798], [-1.573, 4.54, -2.798], [0.0, 1.816, -2.798], [0.0, 0.0, -2.226], [-1.573, 2.724, -2.226], [3.145, 0.0, -2.226], [1.573, 2.724, -2.226], [0.0, 0.0, -0.334], [-1.573, 2.724, -0.334], [3.145, 0.0, -0.334], [1.573, 2.724, -0.334], [1.573, 4.54, 0.334], [3.145, 1.816, 0.334], [-1.573, 4.54, 0.334], [0.0, 1.816, 0.334], [1.573, 4.54, 2.3], [3.145, 1.816, 2.3], [-1.573, 4.54, 2.3], [0.0, 1.816, 2.3], [0.0, 0.0, 2.872], [-1.573, 2.724, 2.872], [3.145, 0.0, 2.872], [1.573, 2.724, 2.872], [0.04, -0.023, 4.742], [-1.619, 2.723, 4.771], [3.124, 0.038, 4.772], [1.566, 2.728, 4.817], [1.592, 4.578, 5.475], [3.12, 1.83, 5.501], [-1.548, 4.525, 5.416], [-0.026, 1.781, 5.475], [-1.092, 2.422, 7.696], [0.495, 5.18, 7.697], [-1.31, 4.384, 7.521], [3.377, 5.304, 8.039], [3.411, 1.66, 7.672], [0.31, 1.605, 8.794], [1.898, 4.365, 8.789], [2.086, 2.42, 8.848], [2.227, 2.344, 10.82], [0.231, 1.597, 10.86], [1.864, 4.443, 10.857], [4.553, 0.992, 11.764], [-2.504, 5.07, 11.801], [2.562, 0.471, 12.269], [4.012, 2.983, 12.249], [0.589, 3.282, 13.426], [5.66, 0.353, 13.434], [2.288, 2.298, 15.563], [0.628, 5.044, 15.932], [-0.924, 2.378, 15.931], [-2.513, 5.071, 16.058], [0.608, 3.276, 18.534], [2.167, 0.587, 18.469], [3.734, 3.283, 18.525], [5.34, 0.574, 18.577], [-2.536, 5.105, 21.081], [2.168, 2.364, 21.179], [0.607, 5.065, 21.096], [-1.02, 2.375, 21.277]]}, "structure_relaxed_in_r2scan": {"lattice_angstrom": [[6.291, 0.0, 0.0], [-3.145, 5.448, 0.0], [1.812, -1.884, 38.2]], "species": ["In", "Sc", "Sc", "N", "Sc", "Sc", "Sc", "N", "N", "N", "Ga", "Ga", "Sc", "N", "N", "N", "N", "Al", "Al", "Al", "Al", "N", "N", "N", "N", "Ga", "Ga", "Ga", "Ga", "N", "N", "N", "N", "Al", "Al", "Al", "Al", "N", "N", "N", "N", "Ga", "Ga", "Ga", "Ga", "N", "N", "N", "N", "Al", "Al", "Al", "Al", "N", "N", "N", "N", "Ga", "Ga", "Ga", "Ga", "Al", "Al", "N", "Al", "N", "N", "N", "Al", "N", "Sc", "Sc", "N", "N", "Sc", "Sc", "In", "Sc", "Sc", "Sc", "Sc", "In", "In", "Sc", "Sc", "Sc", "In", "Sc", "Sc", "Sc"], "cartesian_positions_angstrom": [[-1.134, 4.974, -14.549], [0.469, 2.244, -14.458], [3.506, 2.389, -14.209], [1.82, 2.8, -12.969], [2.033, 4.894, -12.431], [2.093, 0.78, -11.967], [0.026, 2.825, -11.358], [0.287, 0.228, -10.938], [0.281, 4.96, -10.949], [4.553, 2.663, -10.368], [-1.567, 4.542, -9.854], [2.674, 2.459, -9.824], [4.961, 0.67, -9.557], [-1.565, 4.553, -7.917], [3.121, 1.815, -7.961], [1.595, 4.595, -7.917], [-0.074, 1.729, -7.901], [1.473, 2.727, -7.378], [-1.572, 2.715, -7.34], [3.137, 0.001, -7.308], [-3.124, 5.431, -7.222], [0.006, -0.015, -5.368], [-1.591, 2.73, -5.441], [3.135, 0.007, -5.428], [1.548, 2.726, -5.463], [1.56, 4.531, -4.757], [3.123, 1.829, -4.767], [-1.567, 4.531, -4.736], [-0.013, 1.82, -4.762], [1.573, 4.54, -2.798], [3.145, 1.816, -2.798], [-1.573, 4.54, -2.798], [0.0, 1.816, -2.798], [0.0, 0.0, -2.226], [-1.573, 2.724, -2.226], [3.145, 0.0, -2.226], [1.573, 2.724, -2.226], [0.0, 0.0, -0.334], [-1.573, 2.724, -0.334], [3.145, 0.0, -0.334], [1.573, 2.724, -0.334], [1.573, 4.54, 0.334], [3.145, 1.816, 0.334], [-1.573, 4.54, 0.334], [0.0, 1.816, 0.334], [1.573, 4.54, 2.3], [3.145, 1.816, 2.3], [-1.573, 4.54, 2.3], [0.0, 1.816, 2.3], [0.0, 0.0, 2.872], [-1.573, 2.724, 2.872], [3.145, 0.0, 2.872], [1.573, 2.724, 2.872], [0.039, -0.022, 4.738], [-1.609, 2.719, 4.759], [3.132, 0.032, 4.76], [1.567, 2.728, 4.8], [1.598, 4.571, 5.502], [3.125, 1.827, 5.474], [-1.543, 4.522, 5.398], [-0.014, 1.78, 5.501], [-1.106, 2.44, 7.696], [0.475, 5.18, 7.698], [-1.326, 4.394, 7.526], [3.344, 5.326, 8.002], [3.412, 1.658, 7.686], [0.295, 1.618, 8.8], [1.884, 4.374, 8.802], [2.075, 2.428, 8.837], [2.228, 2.338, 10.83], [0.204, 1.605, 10.847], [1.852, 4.457, 10.85], [4.538, 1.007, 11.751], [-2.52, 5.08, 11.766], [2.531, 0.501, 12.255], [3.972, 2.998, 12.263], [0.594, 3.284, 13.411], [5.65, 0.368, 13.411], [2.256, 2.324, 15.556], [0.626, 5.056, 15.924], [-0.926, 2.396, 15.935], [-2.51, 5.071, 16.03], [0.638, 3.257, 18.501], [2.187, 0.551, 18.441], [3.76, 3.284, 18.512], [5.381, 0.566, 18.582], [-2.516, 5.08, 21.088], [2.173, 2.326, 21.15], [0.66, 5.032, 21.067], [-0.999, 2.374, 21.309]]}}], "notes_on_the_results": {"notes": ["in cell 2 one or more of the contact's atoms have at least four N neighbours, as in their nitride, which the mixed layer's thickness can miss; the barrier is that of this reacted interface", "in cells 1 and 2 the two interfaces together hold much more N than the semiconductor's formula gives, as the search could add and remove atoms; a real contact with less N to draw on could have another barrier", "in all of its cells the two crystals have mixed, so the interface isn't abrupt: the barrier there is that of the mixed layer found, and not of the contact's own crystal and face, and the interface energy includes the heat of that reaction, as far as this thin cell and short search let it go", "the search could add or remove atoms at the chemical potentials given, as if from a reservoir, and the interface energy includes what that gained; had the two crystals been their only source, with pure elements left over or the alloy's proportions shifted, the same cells would give −0.53 J/m², or less if those elements reacted in turn"]}, "run_times": ["structure search with the learned potential PET-MAD, 2 runs (90 to 93 atoms): 520 to 530 s each on 16 vCPUs (AMD EPYC).", "r²SCAN relaxation in our DFT code, 2 runs (90 to 93 atoms): 168 to 200 s each on 16 vCPUs (AMD EPYC).", "r²SCAN single point in our DFT code (93 atoms): 268 s on 16 vCPUs (AMD EPYC).", "r²SCAN single point in our DFT code (90 atoms): 179 s on 16 vCPUs (AMD EPYC)."]}